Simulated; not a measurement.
{"formula": "K3CuTe2", "space_group": "R-3c", "property": "orbital make-up of the electronic states", "method": {"name": "r²SCAN+rVV10, with Löwdin's projections of the states", "program": "our DFT code", "known_error": "In our tests on 61 crystals, our DFT code and VASP agreed within 0.05 eV on a centre and 1 point on a share nine times in ten, but another choice of orbitals often changes a share by 10 to 60% of itself, and typically moves a centre by 0.1 eV, or by 0.3 for an early metal's d and 0.7 for a metal's p."}, "notes": ["Our DFT code projects the states on free atoms' orbitals, made orthogonal by Löwdin's method, and our own script averages over energy, so counts and shares are approximate.", "A shell's centre is the mean energy of the middle 80% of its filled states, over all its element's atoms, and its marks are the means around their 10% and 90% points. Its count includes its share of the bonds, so a formally empty shell has one too.", "Energies are from the valence-band top, and states are counted down to −12 eV, or −17 for K 3p, Te 5s and Te 5p. A shell may have gaps between its marks, so its centre is a mean and needn't be a level. Weight in a distant band can pull a mark far out, and the centre too.", "The shares of the highest filled and the lowest empty state are means over any states that are degenerate with them. Those within 0.3 eV can differ, since a flatter band nearby can outweigh that state.", "These states are calculated without spin–orbit coupling, which would split Te 5p.", "The remaining notes are on the crystal's structure and ground state.", "r²SCAN+rVV10 puts Cu's and Ag's filled d levels too high, so such a compound's gap is typically 0.6 to 1.1 eV too narrow, and can close.", "With spin–orbit coupling a gap in r²SCAN+rVV10 is usually too narrow, so it needn't be nearer the real one than the gap without."], "caution": "Some of these results are doubtful; see the notes after them.", "values": {"filled_shells": {"K 3p": {"electrons_per_atom": 6.0, "centre_eV": -13.77, "lower_mark_eV": -13.8, "upper_mark_eV": -13.7}, "Cu 3d": {"electrons_per_atom": 9.8, "centre_eV": -1.28, "lower_mark_eV": -2.1, "upper_mark_eV": -0.5}, "Te 5s": {"electrons_per_atom": 1.8, "centre_eV": -9.7, "lower_mark_eV": -9.9, "upper_mark_eV": -9.1}, "Te 5p": {"electrons_per_atom": 5.2, "centre_eV": -1.1, "lower_mark_eV": -2.5, "upper_mark_eV": -0.1}}, "shares_within_0.3_eV_of_the_valence_band_top_percent": {"Te 5p": 64, "Cu 3d": 31, "the rest": 5}, "shares_within_0.3_eV_of_the_conduction_band_bottom_percent": {"Te 5s": 21, "Te 5p": 9, "Cu 3d": 6, "the rest": 64}, "shares_of_the_highest_filled_state_percent": {"Te 5p": 71, "Cu 3d": 27, "the rest": 2}, "shares_of_the_lowest_empty_state_percent": {"Te 5s": 23, "Cu 3d": 7, "Te 5p": 5, "the rest": 65}}, "structure": {"cell": {"a": 9.38, "c": 18.767}, "sites": [["K", "18e", 0.2879, 0, 0.25], ["Cu", "6b", 0, 0, 0], ["Te", "12c", 0, 0, 0.1289]], "relaxed_in": "r²SCAN+rVV10", "starting_structure": "a calculated one, made by putting other elements into a structure from the Materials Project or the Crystallography Open Database and relaxing it with the learned potential PET-OMat"}, "ground_state": {"method": "r²SCAN+rVV10", "program": "our DFT code", "energy_above_hull_meV_per_atom": 58, "magnetic_order": "none"}, "notes_on_the_results": {"notes": ["The highest energy at which K 3p holds most of the states is −13.71 eV, and the next band begins 3.70 eV above that.", "The rest of the states lies in shells that aren't named, such as most elements' outer s, or in no orbital, as between the atoms. At the conduction-band bottom it is so large that the named shells are a poor description. Most metals' empty p shells aren't projected on, so their neighbours' counts and shares take in part of that weight."]}, "run_times": {"this_property": ["Our DFT code, r²SCAN+rVV10 single point with density of states (12 atoms, 4×4×4 k-mesh, 8×8×8 k-mesh for the density of states): 16 s on 16 vCPUs (AMD EPYC)."]}}